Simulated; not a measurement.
{"formula": "Ba2Pd4AuBi3", "space_group": "P-4m2", "property": "Mössbauer parameters", "of": {"nucleus": "197Au"}, "method": {"name": "r²SCAN+rVV10", "program": "dft", "known_error": "Those of linear gold(I) were 11 to 38% too small, and those of square-planar gold(III) up to 1.9 mm/s off, most of all where the measured one is near zero."}, "notes": ["Spin–orbit coupling is left out, which can move the gradients at and beside Au and Bi. In our tests it moved some heavy elements' by next to nothing, and Bi's in Bi₂Se₃ by over half.", "The line was fitted to shifts from −1.47 to +2.45 mm/s, so one outside that range may be further off."], "structure": {"cell": {"a": 4.838, "c": 10.685}, "sites": [["Ba", "2g", 0, 0.5, 0.254], ["Pd", "1a", 0, 0, 0], ["Pd", "1b", 0.5, 0.5, 0], ["Pd", "2g", 0, 0.5, 0.6202], ["Au", "1c", 0.5, 0.5, 0.5], ["Bi", "1d", 0, 0, 0.5], ["Bi", "2g", 0, 0.5, 0.8754]], "relaxed_in": "r²SCAN+rVV10", "starting_structure": "a calculated one from the Alexandria database"}, "values": {"sites": {"Au": {"isomer_shift_mm_per_s": null, "quadrupole_splitting_mm_per_s": 1.54, "Vzz_1e21_V_per_m2": 14.6, "asymmetry": 0, "Vzz_axis": "along c"}}}, "ground_state": {"method": "r²SCAN+rVV10", "program": "dft", "energy_above_hull_meV_per_atom": 28, "magnetic_order": "none"}, "notes_on_the_results": {"notes": ["The parameters are for atoms at rest. Velocities are for the γ ray of 77.3 keV. The splitting has the sign of eQVzz, for the ground level's tabulated quadrupole moment Q of +547 mb (Stone, IAEA, INDC(NDS)-0833, 2021).", "At Au the isomer shift comes out as +2.67 mm/s.", "By Löwdin's projections in the DFT code, Au's d orbitals hold 9.76 electrons, and dxy + dx²−y² − (dxz + dyz)/2 − dz² is 0.00, with z along the axis of Vzz. These counts move charge from anions to cations, so they compare only between sites with like neighbours, and to about 0.03 electron. A positive imbalance makes Vzz more positive, but uneven p orbitals, which aren't counted, often outweigh it.", "The isomer shift is against a source in Pt, from the density at the nucleus by a straight line that is fitted to the measured shifts of 12 sites. It misses those by nearly a fifth of their range, so the shift isn't given as a value."]}, "run_times": {"this_property": ["r²SCAN+rVV10 single point with electric field gradients (10 atoms, 1,568 k-points): 4.1 min on 4 vCPUs (Intel Xeon).", "r²SCAN+rVV10 single point with electric field gradients on a coarser k-mesh as a check (10 atoms, 726 k-points): 2.0 min on 4 vCPUs (Intel Xeon).", "r²SCAN+rVV10 single point (10 atoms, 384 k-points): 62 s on 4 vCPUs (AMD EPYC).", "Together these used 29 vCPU-minutes."]}}